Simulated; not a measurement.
{"formula": "Sr2AlNbO6", "space_group": "Fm-3m", "property": "relaxed structure and ground state", "method": {"name": "r²SCAN", "program": "dft", "in_general": "The crystal is relaxed with density functional theory in a plane-wave PAW code, using r²SCAN, a meta-GGA functional, with spin. DFT starts from a learned potential's guess (PET-MAD or PET-OMat) where that lies near the starting structure, and from the starting structure too where the guess goes far. A few collinear magnetic orders are tried wherever a moment survives, and the relaxation keeps the starting symmetry unless such an order lowers it. All this is at 0 K, for perfectly ordered crystals, without zero-point energy, spin–orbit coupling, a Hubbard U or long-range dispersion forces."}, "structure": {"cell": {"a": 7.788}, "sites": [["Sr", "8c", 0.25, 0.25, 0.25], ["Al", "4a", 0, 0, 0], ["Nb", "4b", 0.5, 0.5, 0.5], ["O", "24e", 0.2455, 0, 0]], "relaxed_in": "r²SCAN", "starting_structure": "a calculated one from the Materials Cloud three-dimensional crystals database, as copied in the data set Massive Atomic Diversity", "before_relaxation": {"space_group": "Fm-3m", "cell": {"a": 7.768}, "sites": [["Sr", "8c", 0.25, 0.25, 0.25], ["Al", "4a", 0, 0, 0], ["Nb", "4b", 0.5, 0.5, 0.5], ["O", "24e", 0.2455, 0, 0]]}}, "values": {"volume_Å3_per_atom": 11.81, "density_g_per_cm3": 5.5, "formation_energy_eV_per_atom": -3.295, "cohesive_energy_eV_per_atom": 6.36, "band_gap_eV": 3.5, "least_direct_gap_eV": 3.5, "magnetic_order": "none"}, "notes_on_the_results": {"notes": ["Relaxed Sr₂AlNbO₆: space group Fm-3m, 10 atoms in the primitive cell, 11.81 Å³ per atom, 5.50 g/cm³", "Neighbours: Sr has 12 O at 2.75 Å [SrO₁₂ cuboctahedron]. Al has 6 O at 1.91 Å [AlO₆ octahedron]. Nb has 6 O at 1.98 Å [NbO₆ octahedron]. O has 1 Al at 1.91 Å, 1 Nb at 1.98 Å (Al–O–Nb 180°) and 4 Sr at 2.75 Å. The shortest Sr–Al distance is 3.37 Å, Sr–Nb 3.37 Å, Sr–Sr 3.89 Å and Al–Nb 3.89 Å.", "Formation energy: −3.295 eV per atom, from fcc Sr (space group Fm-3m, ferromagnetic in r²SCAN, unlike the real metal; the moments lower it by about 8 meV per atom), fcc Al (space group Fm-3m), bcc Nb (space group Im-3m) and O₂ molecules.", "Magnetism: no moments survive from a start with parallel spins.", "Band gap (r²SCAN): 3.50 eV, direct, at Γ."]}, "run_times": {"this_calculation": ["r²SCAN single point, 2 runs (10 atoms): 4 s (4×4×4 k-mesh, spin-polarised) and 5 s (7×7×7 k-mesh) on 4 vCPUs.", "r²SCAN relaxation (10 atoms, 4×4×4 k-mesh, 4 steps): 4 s on 4 vCPUs (Intel Xeon 6975P-C).", "r²SCAN single point with band energies, 2 runs (10 atoms, 4×4×4 k-mesh): 3 s (bands at 2 k-points) and 5 s (bands at 32 k-points) on 4 vCPUs.", "Together these used 84 vCPU-seconds."]}}